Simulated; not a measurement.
{"formula": "Fe2B", "space_group": "I4/mcm", "property": "relaxed structure and ground state", "method": {"name": "optB86b-vdW", "program": "VASP 6.6.1", "in_general": "The crystal is relaxed with density functional theory in VASP, a plane-wave PAW code, using optB86b-vdW, a nonlocal van der Waals functional, with spin. DFT starts from a learned potential's guess (PET-MAD or PET-OMat) where that lies near the starting structure, and from the starting structure too where the guess goes far. A few collinear magnetic orders are tried wherever a moment survives, and the relaxation keeps the starting symmetry unless such an order lowers it. All this is at 0 K, for perfectly ordered crystals, without zero-point energy, spin–orbit coupling or a Hubbard U. VASP gives the energies, forces and stresses, and our own optimiser moves the atoms and the cell, with the stress corrected for the finite cutoff.", "caveats": ["This functional's exchange is a GGA's, which makes a magnetic insulator's gap far too narrow, or closes it. In our test rev-vdW-DF2 gave NiCl₂ 1.0 eV, where HSE06 gave 4.2."]}, "notes": ["This functional's exchange is a GGA's, which makes a magnetic insulator's gap far too narrow, or closes it. In our test rev-vdW-DF2 gave NiCl₂ 1.0 eV, where HSE06 gave 4.2."], "structure": {"cell": {"a": 5.023, "c": 4.204}, "sites": [["Fe", "8h", 0.1658, 0.6658, 0], ["B", "4a", 0, 0, 0.25]], "relaxed_in": "optB86b-vdW", "starting_structure": "a measured one from the Crystallography Open Database", "before_relaxation": {"space_group": "I4/mcm", "cell": {"a": 5.109, "c": 4.249}, "sites": [["Fe", "8h", 0.1661, 0.6661, 0], ["B", "4a", 0, 0, 0.25]]}}, "values": {"volume_Å3_per_atom": 8.84, "density_g_per_cm3": 7.67, "band_gap_eV": 0.0, "magnetic_order": "ferromagnetic", "net_spin_moment_μB_per_formula_unit": 3.55, "largest_atomic_spin_moment_μB": 1.81}, "measured": ["Measured at an unlisted temperature: a = 5.109 Å and c = 4.249 Å (Anisotropy in single-crystal refractory compounds, Proceedings of an international symposium 1, 3, 1968; COD 1511153). The relaxed volume is 4.4% smaller. In the measured cell, the relaxed fractional coordinates put every atom within 0.01 Å of its measured place."], "notes_on_the_results": {"notes": ["Relaxed Fe₂B: space group I4/mcm, 6 atoms in the primitive cell, 8.84 Å³ per atom, 7.67 g/cm³", "Neighbours: Fe has 4 B at 2.15 Å and 11 Fe at 2.36 to 2.68 Å. B has 2 B at 2.10 Å and 8 Fe at 2.15 Å.", "Elemental Fe couldn't be calculated in optB86b-vdW, so there is no formation energy.", "Magnetism: ferromagnetic, with a net moment of 3.55 μB per formula unit (μ₀M = 1.560 T). The moments within atomic spheres, whose radii are about 0.4 of each atom's shortest bond and so grow with it, are Fe 1.81, B −0.11 μB.", "This is the lowest state found from 15 collinear starts. On the structure relaxed from parallel spins, rougher runs with fewer k-points give the states these energies in meV per Fe, by the share of Fe–Fe pairs that are opposed: parallel, 0; none at 2.36 Å, half at 2.42 Å, none at 2.65 Å and none at 3.75 Å, +74; none at 2.36 Å, half at 2.42 Å, half at 2.65 Å and all at 3.75 Å (0.2 to 1.9 μB on Fe), +93; none at 2.36 Å, half at 2.42 Å, half at 2.65 Å and all at 3.75 Å, +96; all at 2.36 Å, none at 2.42 Å, half at 2.65 Å and all at 3.75 Å (1.4 μB on Fe), +130. With each relaxed and with the full k-points, the best other state of short period (none at 2.36 Å, none at 2.42 Å and all at 3.75 Å) lies 79 meV per Fe higher. An order that turns over less often, as with two layers up and two down, or unevenly, as with one spin in four, lies closer to parallel spins, at +69 meV per Fe with the full k-points, but isn't counted as the best other state. The list leaves out further states, from +139 up.", "Band gap (optB86b-vdW): none, so it is a metal. The density of states at the Fermi level, averaged over about 0.1 eV, is 0.78 per eV per atom. Its spin polarisation is 22%, in favour of the minority spin."]}, "run_times": {"this_calculation": ["VASP, optB86b-vdW single point, 17 runs: from 28 s (6 atoms, 8×8×8 k-mesh, light settings) to 50 min (12 atoms, 256 k-points, spin-polarised, light settings) on 16 vCPUs, summing to 87 min.", "VASP, optB86b-vdW single point, 2 runs (24 atoms, spin-polarised): 5.7 min (128 k-points, light settings) and 9.4 min (216 k-points) on 32 vCPUs.", "The learned potential PET-OMat, finite-difference Hessian to precondition DFT's relaxation, 5 runs: from 10 s (6 atoms) to 11 s (12 atoms) on 4 vCPUs (AMD EPYC), summing to 52 s.", "VASP, optB86b-vdW relaxation, 4 runs (spin-polarised): from 3.1 min (6 atoms, 7×7×7 k-mesh, 4 steps) to 19 min (12 atoms, 500 k-points, 3 steps) on 16 vCPUs (AMD EPYC), summing to 48 min.", "VASP, optB86b-vdW relaxation (24 atoms, 100 k-points, spin-polarised, 4 steps): 17 min on 32 vCPUs (Intel Xeon).", "VASP, optB86b-vdW single point with band energies (6 atoms, 864 k-points, bands at 216 k-points, spin-polarised): 3.0 min on 16 vCPUs (AMD EPYC).", "Together these used 54 vCPU-hours."]}}